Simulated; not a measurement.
{"series": "TiCpCl3* → TiCl3* + (Cp)* (Cp is cyclopentadienyl, C5H5) on C54-TiSi₂(111)", "what_changes": "the layer that covers the face", "about": "These values are gathered from the members' own records, and the series may have further members that aren't given here. A pair of members is compared in the methods that have both. The methods disagree on it if two put it in opposite orders, each by more than any stated margin, and it's otherwise too close to tell if one is within that margin. Signs are counted likewise. A percentage is null where the mean size is within the margin. Agreement between methods doesn't show that they're right.", "quantities": [{"quantity": "the top above the free molecule, in eV", "methods_and_checks": ["Plane-wave PAW DFT. rev-vdW-DF2 made the structures and vibrations, from starts that learned potentials proposed, and r²SCAN+rVV10, optB88-vdW and RPBE are single points on those structures. optB88-vdW is close kin to rev-vdW-DF2, so their agreement shows little. RPBE has no dispersion, so it binds large fragments too weakly, to the slab and to each other. A star marks what is adsorbed. Energies are electronic, with no zero-point energy unless they say so. PET-MAD ran with D3 dispersion. A covered cell keeps its whole layer, and no barrier to getting through that is counted. Against 15 barriers of small molecules on Ru, Rh, Ir and NiAl, derived from measurements (three are those of functionals that match molecular beams, one of them RPBE), the mean absolute error was 0.41 eV (46% of the mean size) in rev-vdW-DF2, 0.50 (55%) in r²SCAN+rVV10, 0.35 (39%) in optB88-vdW and 0.16 (18%) in RPBE. On average rev-vdW-DF2 put the 7 from the gas 0.56 eV (77%) too low, the 5 splittings on the surface 0.29 eV (31%) too low and the 3 recombinations 0.28 eV (22%) too high. In rev-vdW-DF2, 29 differences between them of over 0.2 eV (0.87 on average) were 58% off, and 86% had the right sign. So rev-vdW-DF2 missed our pass mark (0.2 eV and 25%, with differences under 50% off and 85% right in sign). RPBE met it. Trends between faces are barely tested. No measured case had a halogen, a precursor or a large ligand, or was on Mo or a silicide. That check is of clean faces. Among spectators only two values were checked, water's binding among O on Ru and CO's barrier to burning among O on Rh (with 0.44 of a layer, against the measured 0.5), and the mean absolute error was 0.18 eV (20% of the mean size) in rev-vdW-DF2, 0.33 (37%) in r²SCAN+rVV10, 0.18 (21%) in optB88-vdW and 0.27 (30%) in RPBE. These are too few for a pass."], "members": [{"member": "none", "rev-vdW-DF2": 0.34, "r²SCAN+rVV10": 0.46, "optB88-vdW": 0.34, "RPBE": 2.1}, {"member": "(Cp)*, 6 in the cell, or 3.3 a nm² (Cp is cyclopentadienyl, C5H5)", "note": "On the lowest proposed path DFT couldn't converge this step's saddle, so the barrier is only an estimate, which may be too high or too low.", "rev-vdW-DF2": 1.98, "r²SCAN+rVV10": 2.05, "optB88-vdW": 1.67, "RPBE": 3.64}, {"member": "CH3*, 10 in the cell, or 7.3 a nm²", "note": "On the lowest proposed path DFT couldn't converge this step's saddle, so the barrier is only an estimate, which may be too high or too low. Its own record lists doubts. ", "r²SCAN+rVV10": 2.6, "optB88-vdW": 2.33, "RPBE": 4.14}, {"member": "Si*, 12 in the cell, or 8.8 a nm²", "note": "Its own record lists doubts.", "rev-vdW-DF2": 1.0, "r²SCAN+rVV10": 0.96, "optB88-vdW": 0.87, "RPBE": 2.42}, {"member": "Ti*, 24 in the cell, or 17.6 a nm²", "note": "The reactants are still whole on both sides of this saddle, so it only changes how they're bound. Its own record lists doubts.", "rev-vdW-DF2": -3.86, "r²SCAN+rVV10": -3.96, "optB88-vdW": -3.92, "RPBE": -1.73}]}]}